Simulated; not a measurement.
{"conductor": "RuAl (CsCl type)", "boundary": "Σ5 (310)[001] symmetric tilt boundary", "disorientation_deg": 36.9, "guest": "Mo in place of Al", "series": ["The resistance that guests add to the Σ5 (310)[001] symmetric tilt boundary of RuAl (CsCl type)", "The resistance that Mo adds to conductors' grain boundaries"], "method": "Landauer transmission at zero bias between two semi-infinite perfect crystals, from plane-wave PAW DFT in our DFT code, in r²SCAN, PBEsol and LAK (the meta-GGA of Lebeda, Aschebrock and Kümmel), all on one structure. The junction's potential comes from a slab of 102 atoms, with about 15 Å or more of each crystal, k-points that span 38 Å or more, a Gaussian smearing of 0.1 eV and no search for lower electronic states. Each crystal's potential comes from a bulk run of its own. The plane waves fade out smoothly around 450 eV in r²SCAN, 360 eV in PBEsol and 570 eV in LAK. The conductance per area, G, is averaged over the electrons' energies at 300 K, with the atoms at rest, and is summed over 573 inequivalent k-points in r²SCAN, which the program refined. With G₁ and G₂ the perfect crystals' ballistic conductances, the specific resistance is 1/G − (1/G₁ + 1/G₂)/2, a formula that takes the arriving electrons' directions to be randomised. 1 fΩ m² is 10⁻¹⁵ Ω m². Those sizes and methods are of the cell with 3.55 guests per nm². The clean boundary has the same cutoffs, in its own repeat.", "structure_found_by": "The clean boundary is flat, ordered and at 0 K. 759 trials on interatomic potentials, ranked by the learned potential PET-MAD, proposed its forms, at the crystal's own composition. r²SCAN relaxed the best in a periodic bicrystal, whose boundaries are about 13 Å apart, and this is the lowest that ended soundly, or the simplest that ties with it. It was then set between two perfect crystals at r²SCAN's lattice, which were held at the offset of that bicrystal's grains, and r²SCAN relaxed the 18 Å between them again, in a slab with about 7 Å or more of each. At 1.18 guests per nm², a learned potential proposed the guest's sites, r²SCAN relaxed 6 of them, and the lowest sound one was taken. Each denser cell starts from that site in a smaller repeat, with no new search, so it needn't be the lowest form at its coverage, and whether it would form wasn't calculated. Every cell was relaxed as a bicrystal with guests at one of its two boundaries, whose grains could part and slide, and then between perfect crystals as the clean one was. The guests are an ordered array, and not a random one. The dilute guest had no moment over 0.1 μB, so no cell has spin.", "tests": "On 15 ordered grain boundaries in 11 conductors, 25 Å of each crystal in the slab changed the resistance by at most 0.5%. Relaxing a region about 10 Å thicker around each of those boundaries changed its resistance by at most 2%. As a second code, SIESTA with TBtrans repeated 200 of our smaller ordered boundaries in PBEsol, on the same structures and by the same formula. Of those, 95 had a guest, and 183 were drawn at random. It gave no result on 2 more. Our DFT code's whole resistance differed from SIESTA's by a median 1.3%, and by at most 20%. In seven null tests, in which the guest was the host's own atom in a shaken supercell, the resistance came within 1.5% of the clean boundary's, and our margin for a real change is twice that. Without the refined run, what the guests add in the main method moved by a median 0.2% of the clean boundary's resistance, and by at most 3%, in 51 cells of 19 cases. A null test at copper's coherent twin was then 3.6% off, so without that run the margin is 7% at a boundary that reflects under a tenth.", "lab_check": "We found no usable measurement of what a known amount of an impurity adds to a boundary's resistance. On elemental metals' clean boundaries this method missed its lab check, as in earlier studies, since real polycrystals resisted up to several times as much.", "the_dilute_site": {"about": "In r²SCAN, PBEsol and RPBE, on r²SCAN's structures, scaled to each method's lattice, at a fixed length and at 0 K. A negative energy favours the boundary over the guest's lowest such site in the bulk. In 20 tests, twice the area moved such an energy by about 0.04 eV on average (3 to 6% of the mean size), and by 0.2 eV at most. The lab check above isn't of these energies.", "sort": "in place of Al", "distance_from_the_boundary's_plane_A": 3.33, "segregation_energy_eV": {"r²SCAN": 0.42, "PBEsol": 0.36, "RPBE": 0.35}}, "by_coverage": [{"guests_per_nm2": 1.18, "guests'_spacing_along_their_rows_and_between_those_A": [8.9, 9.5], "doubts": ["Some of these results are doubtful; see the notes after them."], "results": {"r²SCAN": {"specific_resistance_fOhm_m2": 2.43, "conductance_per_fOhm_m2": 0.3134, "perfect_crystal's_ballistic_conductance_per_fOhm_m2": 1.31, "percent_of_channels_reflected": 76.0, "program's_estimate_of_the_k_sum's_error_in_the_conductance_percent": 0.6}, "PBEsol": {"specific_resistance_fOhm_m2": 2.29, "conductance_per_fOhm_m2": 0.3279, "perfect_crystal's_ballistic_conductance_per_fOhm_m2": 1.31, "percent_of_channels_reflected": 75.0, "program's_estimate_of_the_k_sum's_error_in_the_conductance_percent": 0.7}, "LAK": {"specific_resistance_fOhm_m2": 2.59, "conductance_per_fOhm_m2": 0.2973, "perfect_crystal's_ballistic_conductance_per_fOhm_m2": 1.3, "percent_of_channels_reflected": 77.1, "program's_estimate_of_the_k_sum's_error_in_the_conductance_percent": 0.8}}, "clean_boundary's_specific_resistance_fOhm_m2": {"r²SCAN": 2.39, "PBEsol": 2.24, "LAK": 2.57}, "added_resistance_fOhm_m2": {"r²SCAN": 0.03, "PBEsol": 0.04, "LAK": 0.03}, "added_as_percent_of_the_clean": {"r²SCAN": 1, "PBEsol": 2, "LAK": 1}, "agreement": "The change is within our margin of 3% in every method.", "in_r²SCAN": {"guest's_neighbours_within_1.25_times_its_shortest_bonds_A": {"Ru": [2.53, 2.53, 2.55, 2.55, 2.6, 2.6, 2.8, 2.8], "Al": [2.86, 2.94, 2.99, 3.0, 3.0, 3.04]}, "widening_over_the_clean_boundary_A": 0.04, "grains'_slide_from_the_start_A": 0.01, "largest_change_in_a_distance_under_3.5_A_from_the_start_A": 0.02, "guest's_Bader_charge_e": 0.88}, "notes_on_the_results": {"doubts": ["In r²SCAN and PBEsol and LAK this cell or the clean one lacks the second, refined self-consistent run, so their difference is less sure.", "In the transmission's longer slab r²SCAN leaves a force of 0.12 eV/Å on a relaxed atom."]}}, {"guests_per_nm2": 3.55, "guests'_spacing_along_their_rows_and_between_those_A": [3.0, 9.4], "doubts": ["Some of these results are doubtful; see the notes after them."], "results": {"r²SCAN": {"specific_resistance_fOhm_m2": 2.55, "conductance_per_fOhm_m2": 0.3019, "perfect_crystal's_ballistic_conductance_per_fOhm_m2": 1.31, "percent_of_channels_reflected": 76.9, "program's_estimate_of_the_k_sum's_error_in_the_conductance_percent": 0.8}, "PBEsol": {"specific_resistance_fOhm_m2": 2.43, "conductance_per_fOhm_m2": 0.3136, "perfect_crystal's_ballistic_conductance_per_fOhm_m2": 1.31, "percent_of_channels_reflected": 76.1, "program's_estimate_of_the_k_sum's_error_in_the_conductance_percent": 0.8}, "LAK": {"specific_resistance_fOhm_m2": 2.7, "conductance_per_fOhm_m2": 0.288, "perfect_crystal's_ballistic_conductance_per_fOhm_m2": 1.3, "percent_of_channels_reflected": 77.9, "program's_estimate_of_the_k_sum's_error_in_the_conductance_percent": 0.8}}, "clean_boundary's_specific_resistance_fOhm_m2": {"r²SCAN": 2.39, "PBEsol": 2.24, "LAK": 2.57}, "added_resistance_fOhm_m2": {"r²SCAN": 0.15, "PBEsol": 0.18, "LAK": 0.13}, "added_as_percent_of_the_clean": {"r²SCAN": 6, "PBEsol": 8, "LAK": 5}, "agreement": "All 3 methods with a value have it raise the resistance, by 5% to 8%.", "in_r²SCAN": {"guest's_neighbours_within_1.25_times_its_shortest_bonds_A": {"Ru": [2.56, 2.56, 2.57, 2.57, 2.61, 2.61, 2.75, 2.75], "Al": [2.87, 3.0, 3.01, 3.06], "Mo": [2.98, 2.98]}, "widening_over_the_clean_boundary_A": 0.11, "grains'_slide_from_the_start_A": 0.06, "largest_change_in_a_distance_under_3.5_A_from_the_start_A": 0.11, "guest's_Bader_charge_e": 0.85}, "notes_on_the_results": {"doubts": ["In r²SCAN and PBEsol and LAK this cell or the clean one lacks the second, refined self-consistent run, so their difference is less sure.", "In the transmission's longer slab r²SCAN leaves a force of 0.11 eV/Å on a relaxed atom."]}}], "the_boundary": {"about": "In r²SCAN, for the clean boundary in the periodic bicrystal. A bond joins unlike atoms within 3.23 Å. An atom is disturbed if its neighbours lie, as a root mean square, over a tenth of the shortest bond from their places in either grain.", "lattice_constants_A": [2.983, 2.983, 2.983], "energy_J_m2": 1.424, "excess_volume_A3_per_A2": 0.25, "repeat's_area_A2": 28.1, "the_boundary's_plane_is": "no mirror or glide plane", "disturbed_atoms_per_nm2": 42.6, "net_bonds_missing_per_nm2": 21.3, "shortest_distances_A": {"bicrystal": {"Al–Al": 2.65, "Al–Ru": 2.41, "Ru–Ru": 2.57}, "bulk": {"Al–Al": 2.98, "Al–Ru": 2.58, "Ru–Ru": 2.98}}}, "structure_at_3.55_guests_per_nm2": {"guest's_place_among_the_atoms_between_counted_from_0": 12, "repeat_in_the_plane_A": [[2.983, 0.0, 0.0], [0.0, 9.4332, 0.0]], "lower_crystal": {"fills_the_heights_below_A": 3.118, "vectors_A": [[2.983, 0.0, 0.0], [0.0, 9.4332, 0.0], [0.0, -2.83, 0.9433]], "atoms_A": [["Ru", -1.491, 6.672, 4.533], ["Al", 0.001, 5.729, 6.419]]}, "atoms_between_A": [["Al", 0.001, 4.777, 3.598], ["Ru", 1.492, 0.078, 3.567], ["Al", 0.001, 1.955, 4.546], ["Ru", 1.492, 6.679, 4.533], ["Al", 0.001, 8.576, 5.423], ["Ru", 1.492, 3.835, 5.511], ["Al", 0.001, 5.734, 6.362], ["Ru", 1.492, 0.971, 6.437], ["Al", 0.001, 2.808, 7.365], ["Ru", 1.492, 7.613, 7.385], ["Ru", 1.492, 4.768, 8.282], ["Al", 0.001, 0.113, 8.326], ["Mo", 0.001, 6.62, 9.23], ["Ru", 1.492, 1.969, 9.361], ["Al", 0.001, 3.885, 10.088], ["Ru", 1.492, 8.505, 10.236], ["Al", 0.001, 0.873, 11.088], ["Ru", 1.492, 5.654, 11.331], ["Al", 0.001, 7.683, 12.049], ["Ru", 0.001, 2.948, 12.324], ["Ru", 1.493, 0.82, 13.226], ["Al", 0.001, 5.394, 13.452], ["Ru", 1.492, 3.567, 14.32], ["Al", 0.001, 8.498, 14.557], ["Ru", 1.492, 6.523, 15.161], ["Al", 0.001, 1.742, 15.262], ["Al", 0.001, 4.672, 16.239], ["Ru", 1.492, 9.381, 16.277], ["Ru", 1.492, 2.773, 17.129], ["Al", 0.001, 7.456, 17.142], ["Ru", 1.492, 5.613, 18.103], ["Al", 0.001, 0.916, 18.142], ["Al", 0.001, 3.719, 19.027], ["Ru", 1.492, 8.433, 19.036], ["Al", 0.001, 6.55, 19.994], ["Ru", 1.492, 1.845, 20.003], ["Al", 0.001, 9.379, 20.927], ["Ru", 1.492, 4.66, 20.933]], "upper_crystal": {"fills_the_heights_above_A": 21.405, "vectors_A": [[-2.983, 0.0, 0.0], [0.0, -9.4332, 0.0], [0.0, 2.83, 0.9433]], "atoms_A": [["Ru", 1.492, 2.781, 17.16], ["Al", 0.001, 3.724, 19.046]]}}, "notes_on_the_results": {"doubts": ["In r²SCAN the guest hardly binds to this boundary, if at all, so it wouldn't gather there. Its site lies 3.3 Å from the plane, inside a grain."]}, "run_times": ["r²SCAN relaxation between two leads, in our DFT code (66 atoms): 15 s on one H200.", "r²SCAN relaxation of a bicrystal and its third vector, in our DFT code (156 atoms): 413 s on 32 vCPUs (Intel Xeon).", "r²SCAN relaxation of a bicrystal and its third vector, in our DFT code (156 atoms): 15 s on one H200.", "r²SCAN relaxation between two leads, in our DFT code, 2 runs (66 to 198 atoms): 108 to 434 s each on 32 vCPUs (AMD EPYC 9755).", "r²SCAN transmission in our DFT code, 2 runs (102 to 306 atoms): 42 to 274 s each on one H100.", "PBEsol transmission in our DFT code (306 atoms): 234 s on one H100.", "LAK transmission in our DFT code (306 atoms): 321 s on one H100.", "PBEsol transmission in our DFT code, 2 runs (102 atoms): 696 to 1,433 s each on 32 vCPUs (Intel Xeon).", "LAK transmission in our DFT code, 2 runs (102 atoms): 1,128 to 1,548 s each on 32 vCPUs (AMD EPYC 9755, Intel Xeon).", "r²SCAN relaxation of a bicrystal and its third vector, in our DFT code, 2 runs (52 atoms): 48 to 88 s each on 16 vCPUs (AMD EPYC, Intel Xeon 6975P-C).", "r²SCAN transmission in our DFT code (102 atoms): 968 s on 32 vCPUs (AMD EPYC 9755)."]}